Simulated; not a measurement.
{"formula": "Tm2CoGe2", "space_group": "C2/m", "property": "relaxed structure and formation energy", "method": {"name": "r²SCAN", "program": "our DFT code", "known_error": "On magnetic metals in our tests, it missed measured formation enthalpies by 0.08 eV per atom and volumes by 2% on average. Its competing phases and elements may have used one too. Put on one zero, their energies agreed within 0.13 meV per atom in nine of ten, but about one magnetic run in fifty ended in another state."}, "notes": ["A learned potential took the relaxation's first steps, and DFT finished it. No distortion of lower symmetry was looked for, except any that an order of spins or orbitals brings, so the crystal may be unstable against one.", "The hull is built from a list of measured and predicted phases of these elements, in the same method. Most of those were relaxed by a learned potential and then loosely by DFT, which in a few left the potential's cell as it was.", "The states at the Fermi level are averaged over about 0.1 eV.", "A label such as Tm1 counts that element's sites, in the structure's order.", "The formation energy is relative to hcp Tm (taken without spin, though weak 5d moments would lower it by about 25 meV per atom), ferromagnetic fcc Co (lower in r²SCAN than its usual form) and diamond Ge.", "Our list of phases has no other structure of this formula, so none was compared.", "Tm is calculated as trivalent, with its 4f electrons held in the core, so their moment and levels are left out. Its PAW file is pslibrary's, regenerated with an added f projector that was set by agreement with VASP.", "Holding 4f in the core leaves false steps in formation energy from one lanthanide to the next. The energy above the hull mostly cancels these steps. r²SCAN puts the magnetic metals Cr, Fe and Co too low in energy beside many of their compounds, so one that has been made can seem unstable, most of all where that element is among its competing phases. In our tests, the formation energies of CoSb, Co₂P, Zr₂Co, HfCo₂, FeGe, FeSi and Cr₃Si lay about 0.1 to 0.2 eV per atom above measured ones, but those of Pt's alloys with Cr or Fe (CrPt₃, FePt, FePt₃ and Fe₃Pt) lay about as far below. A frozen 4f shell overstates the lanthanides' contraction. In our r²SCAN tests against measured cells, insulators' volumes were typically 2% too large with Pr or Nd and 1 to 2% too small with Dy to Tm, against 0.5% too large with Y, La or Lu."], "caution": "Some of these results are doubtful; see the notes after them.", "values": {"formation_energy_eV_per_atom": -0.78, "energy_above_hull_meV_per_atom": 14, "band_gap_eV": 0.0, "states_at_fermi_level_per_eV_per_atom": 0.46, "unenhanced_sommerfeld_coefficient_mJ_per_K2_per_mol_of_atoms": 1.08, "density_g_per_cm3": 9.58, "volume_Å3_per_atom": 18.79, "magnetic_order_without_4f_moments": "antiferromagnetic", "kind_of_order_is_decided_in_this_method": true, "net_moment_without_4f_moments_μB_per_formula_unit": 0.0, "dimensions_of_bonding": 3, "is_polar": false, "nearest_neighbours_Å": {"Co–Ge": 2.36, "Tm–Ge": 2.88, "Tm–Co": 2.9}, "neighbours": {"Tm1": "4 Co (1 at 2.90, 2 at 3.03 and 1 at 3.14 Å), 7 Ge at 2.90 to 3.13 Å and 4 Tm (1 at 3.41, 1 at 3.45 and 2 at 3.62 Å)", "Tm2": "6 Ge at 2.88 to 3.04 Å, 2 Co at 2.95 Å and 6 Tm at 3.45 to 3.73 Å", "Co": "4 Ge (2 at 2.36, 1 at 2.45 and 1 at 2.62 Å) and 6 Tm at 2.90 to 3.14 Å", "Ge1": "3 Co (2 at 2.36 and 1 at 2.62 Å), 1 Ge at 2.84 Å and 6 Tm at 2.88 to 3.13 Å", "Ge2": "1 Co at 2.45 Å, 1 Ge at 2.58 Å (Co–Ge–Ge 110°) and 7 Tm at 2.90 to 3.04 Å"}, "shortest_distances_of_other_pairs_Å": {"Co–Co": 3.64}, "lowest_mixture_of_other_formulas": [{"formula": "Tm3Co2Ge3", "space_group": "Cmcm", "share_of_atoms": 0.533, "formation_energy_eV_per_atom": -0.753, "structure_is_by_analogy": true}, {"formula": "Tm3CoGe3", "space_group": "C2/m", "share_of_atoms": 0.467, "formation_energy_eV_per_atom": -0.84, "structure_is_from": "Alexandria"}], "energy_above_that_mixture_meV_per_atom": 14}, "structure": {"cell": {"a": 10.218, "b": 4.131, "c": 10.017, "beta": 117.27}, "sites": [["Tm", "4i", 0.0075, 0, 0.3334], ["Tm", "4i", 0.1895, 0, 0.1164], ["Co", "4i", 0.2724, 0, 0.6589], ["Ge", "4i", 0.3445, 0, 0.4398], ["Ge", "4i", 0.4853, 0, 0.1211]], "relaxed_in": "r²SCAN", "before_relaxation": {"source": "a calculated one from the Materials Project", "space_group": "C2/m", "cell": {"a": 10.21, "b": 4.127, "c": 10.004, "beta": 117.31}, "sites": [["Tm", "4i", 0.0079, 0, 0.3339], ["Tm", "4i", 0.1892, 0, 0.1166], ["Co", "4i", 0.2733, 0, 0.6578], ["Ge", "4i", 0.3431, 0, 0.4391], ["Ge", "4i", 0.4848, 0, 0.1215]]}}, "notes_on_the_results": {"notes": ["DFT often gives a metal weak moments, outside its 4f shells, that the real one lacks, so this one's may not be real."]}, "run_times": {"relaxation_and_ground_state": ["The learned potential PET-OMat, first guess at the structure, which DFT may not use (10 atoms): 13 s on 4 vCPUs (AMD EPYC).", "Our DFT code, r²SCAN single point, 5 runs (10 atoms): from 15 s (200 k-points, light settings) to 38 s (64 k-points, spin-polarised) on 4 vCPUs (AMD EPYC), summing to 1.8 min.", "Our DFT code, r²SCAN single point, 14 runs: from 14 s (10 atoms, 200 k-points, spin-polarised, light settings) to 66 s (20 atoms, 270 k-points, spin-polarised) on 16 vCPUs (AMD EPYC), summing to 6.8 min.", "Our DFT code, r²SCAN relaxation, 4 runs: from 16 s (10 atoms, 240 k-points, 5 steps) to 77 s (20 atoms, 120 k-points, spin-polarised, 6 steps) on 16 vCPUs, summing to 3.9 min.", "Our DFT code, r²SCAN single point with band energies (20 atoms, 270 k-points, bands at 187 k-points, spin-polarised): 2.1 min on 16 vCPUs (AMD EPYC).", "Together these used 3.6 vCPU-hours."]}}